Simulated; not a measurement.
{"formula": "GaP", "space_group": "F-43m", "property": "a calculation that gave no result", "of": {"calculation": "a search for hops corrected by DFT", "settings": {"ion": "Ga", "by": "vacancy", "directions": 1}}, "method": {"name": "a search for hops corrected by DFT, for the crystal as relaxed in r²SCAN", "program": "UPET 0.3.1, and the DFT code"}, "notes": ["The remaining notes are on the crystal's structure and ground state.", "The gap in r²SCAN is typically 20 to 30% too narrow, by our tests."], "structure": {"cell": {"a": 5.451}, "sites": [["Ga", "4a", 0, 0, 0], ["P", "4c", 0.25, 0.25, 0.25]], "relaxed_in": "r²SCAN", "starting_structure": "a measured one from the Crystallography Open Database"}, "ground_state": {"method": "r²SCAN", "program": "dft", "energy_above_hull_meV_per_atom": 0, "magnetic_order": "none"}, "notes_on_the_results": {"notes": ["No barrier is given for Ga by vacancies, since DFT didn't settle the saddle in 10 steps from the learned potential's structure. The search ran in the learned potential PET-MAD, in a supercell of 54 atoms that repeats every 11.6 Å, with the crystal's lattice held. The vacancy is made by removing Ga³⁺, against a uniform background charge. A real vacancy may take a lower charge than that. Energies are counted from the vacancy's lowest form, and the potential's values, in the same supercell, are in brackets. Those come from structures that the potential relaxed and DFT didn't. The hop calculated in r²SCAN is one of 3.85 Å along ⟨110⟩, with its saddle at 3.20 eV (1.13). DFT's steps broke off before they had settled the saddle at 3.20 eV, so that energy is only the last step's, and is no result. The potential's own energies, on structures that it relaxed and DFT didn't, give 1.13 eV in this supercell. Taken as they stand, DFT's give a path in all three directions at 3.20 eV. That figure comes from a run that broke down, so it is no result. The potential's own figures are also in doubt, since the top of a hop that may decide the barrier changes from 1.13 to 1.71 eV between supercells of 54 and 324 atoms. Within one search, any second potential only recalculates the energies, with no atom moved, and its figures aren't given here."]}, "run_times": {"this_calculation": ["The learned potential PET-MAD, relaxations and nudged elastic bands for a vacancy's hops (53 atoms, at least 1 path, minima and saddles relaxed again with 323 atoms): 88 s on 16 vCPUs (AMD EPYC).", "The learned potential PET-MAD, finite-difference Hessian to precondition DFT's steps, 2 runs (53 atoms): 33 to 56 s each on 4 vCPUs (AMD EPYC).", "r²SCAN single point, 14 runs (53 atoms, 1 k-point, charged cell): 26 to 55 s each on 4 vCPUs (Intel Xeon), summing to 8.1 min.", "Together these used 62 vCPU-minutes."]}}